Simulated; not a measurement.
{"case": "Ge in place of Si at the interface of NiSi₂(110) on Si(110)", "method": "The results below are calculated by density functional theory, and not measured. Each follows the name of its functional. The learned potential PET-MAD relaxed 230 starting structures. From its lowest, r²SCAN in our DFT code (PAW, 500 eV, Gaussian smearing of 0.1 eV) relaxed 13 to 0.02 eV/Å on a shifted 3×3 k-mesh, and gave the listed sites' values on 6×5. The slab has a dipole correction. Its two ends are held, at the distance that PET-MAD's relaxation or else the clean cell gave, unless r²SCAN's stress across it was over 0.3 GPa and so reset that. HSE06, also in our DFT code, ran on the whole cell at r²SCAN's structures. Its value is its difference from r²SCAN on 4×3, added to r²SCAN's. Taking that on 3×3 instead moves the energies and shifts that are given by up to 0.01 eV. For 4 of HSE06's sites our DFT code warned that a state with a gap or unpaired electrons might lie lower, which wasn't pursued. Band edges are the bulk crystal's in the same functional, placed in the cell by the potential at its atoms. For the lower density, only each region's lowest site, and any undistorted rival of a distorted one, were relaxed again by r²SCAN in a wider cell, with spin where they had it and values on 3×3. The meshes leave a change of under about 0.03 eV between the densities unresolved. A site has spin only where a moment is given. Nothing has spin–orbit coupling.", "check_against_measurements": "This method failed its check against measurements: r²SCAN missed 14 segregation and partition energies at silicides and germanides by 0.46 eV (root mean square), against 0.28 eV for guessing zero, though nearly all of those rest on one study each and about half weren't at equilibrium. Its shifts at the lowest site missed 22 measured changes in the effective barrier, mostly at unknown densities of dopant, by 0.26 eV, against 0.29 eV for guessing no change, and had the right sign for only 11 of the 15 that were 0.1 eV or more. No measurement tested the segregation energy from the semiconductor's interior, which site is lowest, the barriers themselves, or any value in HSE06 or at the lower density.", "numerical_checks": "In 24 cases at contacts, r²SCAN single points in VASP came within 0.08 eV of our DFT code's for one segregation energy each and any shift, and a finer k-mesh moved those by up to 0.04 eV. A longer search found no lower site for that energy but for a form of Se in Si that only a dense sheet can take. A slab thinner by a fifth moved four dopants' energies at one contact by up to 0.07 eV from the semiconductor's interior and 0.13 eV from the metal's.", "limits": "This is one ordered interface at 0 K, with one dopant atom in each cell. It has no steps, dislocations, vacancies, clusters or second phases, which can dominate a real sample, and nothing tests whether so much of the dopant would dissolve.", "interface": "Calculated figures here are r²SCAN's, unless another method is named. NiSi₂ (fluorite type, space group Fm-3m, with a = 5.39 Å before straining) is laid with its (110) face on Si(110), and its [0 0 1] direction along the semiconductor's [0 0 1]. The semiconductor has r²SCAN's own lattice, and the contact is strained to fit it, by +1.1% both along that direction and across it. That leaves it under a mean tension of 2.0 GPa, which a relaxed film lacks. That stress lowers a dopant's energy inside the contact by about 0.06 eV for each 5 Å³ that it adds, and does the opposite for one that shrinks the crystal. The Si ends in a plane of 6 Si. The next plane has 6 Si and 3 Ni, and the one over it 6 Si and 3 Ni. The bonds from the semiconductor to the contact, up to 1.2 times the sum of the covalent radii, are 6 Si–Si of 2.37 to 2.61 Å and 3 Si–Ni of 2.37 Å. The slab has 29 Å of the semiconductor under 15 Å of the contact. The contact's far face is held on the strained crystal's sites, and is bare. Hydrogen closes every bond of the semiconductor's far face. The learned potential PET-MAD searched over where each crystal ends and how the two lie, with single atoms of Ni and Si added or removed, and r²SCAN relaxed 10 of its lowest structures. The lowest of those was taken. Short anneals with that potential then found no lower arrangement of the same atoms. The search may have missed a lower structure, and kept only abrupt ones, so any mixing or further reaction of the two crystals is left out. The structure wasn't compared with a measured one.", "definitions": "The segregation energy is that of the cell with Ge on the lowest site found at the interface, less that with it on the lowest found in one side's interior, both in place of Si. It is negative where the dopant prefers the interface, which reaches from about 5.1 Å under the boundary to 3.8 Å over it. The boundary is the height at which Si, below, meets NiSi₂. The energies in sites count from that lowest site at the interface. Every cell is neutral and has one dopant, so in an interior too the dopants form a sheet. Its carriers can pass to the other side, 1 to 2 nm away, so that reference isn't a bulk crystal's at a set Fermi level. The shift is the doped cell's barrier for electrons less the clean cell's, from the electrostatic potential at the deep atoms of each side, so that it includes any band bending in the first 1 to 2 nm. The barrier for holes changes by as much the other way. A barrier lies between the Fermi level and a band edge of bulk Si, and is negative where the Fermi level is in that band. Ge was also tried in place of Ni or as an interstitial, with DFT only where the potential put that near the lowest. Sites that replace different atoms are compared at the chemical potentials that the crystals Si and NiSi₂ set.", "dopant_density_in_1e14_per_cm2": 1.59, "segregation_energy_eV": {"from the interior of Si": {"r2SCAN": -0.02, "HSE06": -0.02}, "from the interior of NiSi₂": {"r2SCAN": -0.48, "HSE06": -0.38}}, "electron_barrier_shift_eV": {"r2SCAN": 0.0, "HSE06": 0.0}, "lowest_site_at_the_interface": {"relaxed_in": "r2SCAN", "place": "the second atomic layer of Si", "sort": "in place of Si", "height_over_the_boundary_A": -3.0, "neighbours": "4 Si at 2.39 to 2.40 Å", "replaces_atom": 88}, "partition_energy_eV": {"inside NiSi₂ less inside Si": {"r2SCAN": 0.46, "HSE06": 0.37}}, "barriers_eV": {"r2SCAN": {"clean": {"for electrons": 0.33, "for holes": 0.45}, "doped": {"for electrons": 0.33, "for holes": 0.45}}, "HSE06": {"clean": {"for electrons": 0.46, "for holes": 0.69}, "doped": {"for electrons": 0.46, "for holes": 0.69}}}, "at_a_lower_density_in_r2SCAN": {"dopant_density_in_1e14_per_cm2": 0.8, "segregation_energy_eV": {"from the interior of Si": -0.02, "from the interior of NiSi₂": -0.45}, "electron_barrier_shift_eV": 0.0, "neighbours_at_the_interface": "4 Si at 2.39 to 2.40 Å"}, "sites": [{"relaxed_in": "r2SCAN", "place": "the interior of Si", "sort": "in place of Si", "height_over_the_boundary_A": -16.4, "neighbours": "4 Si at 2.39 Å", "replaces_atom": 45, "counts_as_the_interface": false, "energy_eV": {"r2SCAN": 0.02, "HSE06": 0.02}}, {"relaxed_in": "r2SCAN", "place": "the fifth atomic layer of Si", "sort": "in place of Si", "height_over_the_boundary_A": -8.7, "neighbours": "4 Si at 2.39 Å", "replaces_atom": 53, "counts_as_the_interface": false, "energy_eV": {"r2SCAN": 0.02}}, {"relaxed_in": "r2SCAN", "place": "the third atomic layer of Si", "sort": "in place of Si", "height_over_the_boundary_A": -4.8, "neighbours": "4 Si at 2.39 to 2.40 Å", "replaces_atom": 86, "counts_as_the_interface": true, "energy_eV": {"r2SCAN": 0.02, "HSE06": 0.02}, "electron_barrier_shift_eV": {"r2SCAN": -0.01, "HSE06": -0.01}}, {"relaxed_in": "r2SCAN", "place": "the second atomic layer of Si", "sort": "in place of Si", "height_over_the_boundary_A": -3.0, "neighbours": "4 Si at 2.39 to 2.40 Å", "replaces_atom": 88, "counts_as_the_interface": true, "energy_eV": {"r2SCAN": 0.0, "HSE06": 0.0}, "electron_barrier_shift_eV": {"r2SCAN": 0.0, "HSE06": 0.0}}, {"relaxed_in": "r2SCAN", "place": "the second atomic layer of Si", "sort": "in place of Si", "height_over_the_boundary_A": -2.9, "neighbours": "4 Si at 2.39 to 2.40 Å", "replaces_atom": 87, "counts_as_the_interface": true, "energy_eV": {"r2SCAN": 0.03}, "electron_barrier_shift_eV": {"r2SCAN": -0.02}}, {"relaxed_in": "r2SCAN", "place": "the first atomic layer of Si", "sort": "in place of Si", "height_over_the_boundary_A": -1.0, "neighbours": "3 Si at 2.39 to 2.44 Å and 1 Ni at 2.46 Å", "replaces_atom": 90, "counts_as_the_interface": true, "energy_eV": {"r2SCAN": 0.08}, "electron_barrier_shift_eV": {"r2SCAN": -0.02}}, {"relaxed_in": "r2SCAN", "place": "the interior of NiSi₂", "sort": "in place of Si", "height_over_the_boundary_A": 8.5, "neighbours": "4 Ni at 2.39 to 2.41 Å", "replaces_atom": 135, "counts_as_the_interface": false, "energy_eV": {"r2SCAN": 0.48, "HSE06": 0.38}}], "change_in_an_electrons_potential_energy": {"about": "In r²SCAN, with the dopant on that lowest site: the median over the other atoms in slices of 4 Å, against the deep atoms of Si.", "height_over_the_boundary_A": [-29, -25, -21, -17, -14, -10, -6, -2, 2, 6, 9, 13, 16], "eV": [0.0, 0.0, 0.0, 0.0, 0.0, 0.0, 0.0, 0.0, 0.0, 0.0, 0.0, 0.0, 0.0]}, "structures": {"about": "Cartesian positions in Å, both relaxed in r²SCAN. The doped one has the lowest site at the interface, and began from PET-MAD's relaxed structure. Atoms count from 1.", "cell": [[3.8496, 5.4442, 0.0], [-7.6993, 5.4442, 0.0], [0.0, 0.0, 60.1069]], "boundary_z": 37.58, "held_atoms": [1, 2, 3, 4, 13, 14, 15, 16, 25, 26, 27, 28, 37, 38, 39, 40, 41, 42, 142, 143, 144, 145, 146, 147, 160, 161, 162, 163, 164, 165, 178, 179, 180, 181, 182, 183], "clean": ["Si -1.930 8.170 7.656", "Si -3.856 4.066 7.655", "Si -3.855 5.438 9.564", "Si -1.930 6.798 9.565", "Si -1.926 8.160 11.488", "Si -3.850 4.078 11.488", "Si -3.847 5.438 13.412", "Si -1.922 6.801 13.412", "Si -1.918 8.161 15.338", "Si -3.843 4.079 15.338", "Si -3.839 5.440 17.263", "Si -1.914 6.802 17.264", "Si 1.919 2.726 7.656", "Si -3.855 9.510 7.656", "Si 3.844 5.438 9.565", "Si -5.780 6.798 9.564", "Si 1.924 2.716 11.488", "Si -3.850 9.522 11.488", "Si 3.852 5.438 13.412", "Si -5.771 6.801 13.412", "Si 1.932 2.717 15.338", "Si -3.843 9.523 15.338", "Si 3.860 5.440 17.263", "Si -5.764 6.802 17.264", "Si -1.930 2.726 7.655", "Si -0.006 4.066 7.656", "Si -0.006 5.438 9.565", "Si 1.919 6.797 9.564", "Si -1.926 2.715 11.487", "Si -0.001 4.077 11.488", "Si 0.003 5.438 13.412", "Si 1.928 6.801 13.412", "Si -1.918 2.717 15.337", "Si 0.007 4.079 15.338", "Si 0.011 5.440 17.263", "Si 1.936 6.802 17.263", "H -1.930 7.302 6.440", "H -3.857 4.933 6.439", "H -5.780 7.303 6.439", "H -3.855 10.377 6.439", "H -1.929 1.858 6.439", "H -0.006 4.934 6.439", "Si -1.910 8.162 19.189", "Si -3.835 4.080 19.189", "Si -3.831 5.441 21.114", "Si -1.906 6.803 21.115", "Si -1.902 8.164 23.040", "Si -3.827 4.082 23.039", "Si -3.823 5.442 24.963", "Si -1.898 6.805 24.966", "Si -1.895 8.165 26.892", "Si -3.819 4.083 26.888", "Si -3.815 5.444 28.812", "Si -1.890 6.806 28.819", "Si -1.886 8.167 30.746", "Si -3.811 4.084 30.735", "Si 1.939 2.718 19.189", "Si -3.835 9.525 19.189", "Si 3.868 5.441 21.114", "Si -5.756 6.803 21.115", "Si 1.947 2.720 23.040", "Si -3.827 9.526 23.039", "Si 3.876 5.442 24.964", "Si -5.748 6.805 24.966", "Si 1.955 2.721 26.892", "Si -3.819 9.527 26.888", "Si 3.884 5.444 28.812", "Si -5.740 6.806 28.819", "Si 1.963 2.723 30.746", "Si -3.811 9.528 30.735", "Si -1.910 2.718 19.189", "Si 0.015 4.080 19.189", "Si 0.019 5.441 21.114", "Si 1.944 6.803 21.115", "Si -1.902 2.720 23.040", "Si 0.023 4.082 23.039", "Si 0.026 5.442 24.964", "Si 1.951 6.805 24.966", "Si -1.895 2.721 26.892", "Si 0.030 4.083 26.888", "Si 0.034 5.444 28.812", "Si 1.959 6.806 28.819", "Si -1.886 2.723 30.746", "Si 0.039 4.084 30.735", "Si -3.807 5.452 32.651", "Si -1.882 6.806 32.673", "Si -1.878 8.170 34.596", "Si -3.802 4.075 34.555", "Si -3.806 5.462 36.470", "Si -1.880 6.888 36.571", "Si -3.816 4.119 38.434", "Ni -1.894 8.180 38.553", "Si -3.820 6.965 38.587", "Ni -3.821 5.501 40.384", "Si -5.748 4.171 40.319", "Si -5.744 6.857 40.415", "Ni -1.900 8.260 42.276", "Si -3.824 6.905 42.245", "Si -3.822 9.593 42.256", "Si 3.893 5.452 32.651", "Si -5.732 6.806 32.673", "Si 1.972 2.726 34.596", "Si -3.802 9.519 34.555", "Si 0.044 0.018 36.470", "Si -5.730 6.888 36.571", "Si -3.816 9.563 38.434", "Ni 1.956 2.736 38.553", "Si 0.030 1.521 38.587", "Ni 0.028 0.057 40.383", "Si 1.951 4.171 40.319", "Si -1.894 1.413 40.415", "Ni 1.950 2.816 42.276", "Si 0.026 1.461 42.245", "Si 0.027 4.149 42.256", "Si 0.043 5.452 32.651", "Si 1.968 6.806 32.673", "Si -1.878 2.726 34.596", "Si 0.047 4.075 34.555", "Si 0.044 5.462 36.470", "Si -1.880 1.443 36.571", "Si 0.034 4.119 38.434", "Ni -1.894 2.736 38.553", "Si 0.030 6.965 38.587", "Ni 0.028 5.501 40.384", "Si -1.898 4.171 40.319", "Si -1.894 6.857 40.415", "Ni -1.900 2.816 42.276", "Si 0.026 6.905 42.245", "Si -3.822 4.149 42.256", "Ni 0.026 5.546 44.134", "Si -1.899 4.193 44.146", "Si -1.896 6.887 44.160", "Ni -1.894 2.823 46.050", "Si 0.030 6.910 46.032", "Si -3.815 4.171 46.030", "Ni 0.039 5.539 47.912", "Si -1.888 4.186 47.941", "Si -1.884 6.889 47.935", "Ni -1.880 2.807 49.835", "Si 0.043 6.892 49.826", "Si -3.804 4.172 49.820", "Ni 0.048 5.527 51.719", "Si -1.877 4.179 51.719", "Si -1.877 6.875 51.719", "Ni -1.876 2.805 53.607", "Si 0.049 6.901 53.607", "Si -3.801 4.153 53.607", "Ni 0.026 0.102 44.134", "Si 1.950 4.193 44.146", "Si -1.896 1.443 44.160", "Ni 1.956 2.823 46.050", "Si 0.030 1.466 46.032", "Si 0.034 4.171 46.030", "Ni 0.039 0.095 47.912", "Si 1.962 4.186 47.941", "Si -1.884 1.445 47.935", "Ni 1.969 2.807 49.835", "Si 0.043 1.447 49.826", "Si 0.045 4.173 49.820", "Ni 0.048 0.083 51.719", "Si 1.972 4.179 51.719", "Si -1.877 1.431 51.719", "Ni 1.974 2.805 53.607", "Si 0.049 1.457 53.607", "Si 0.049 4.153 53.607", "Ni -3.823 5.546 44.134", "Si -5.749 4.193 44.146", "Si -5.745 6.887 44.160", "Ni -1.894 8.267 46.050", "Si -3.820 6.910 46.032", "Si -3.815 9.616 46.030", "Ni -3.811 5.539 47.912", "Si -5.737 4.186 47.941", "Si -5.733 6.889 47.935", "Ni -1.880 8.252 49.835", "Si -3.806 6.892 49.826", "Si -3.804 9.617 49.820", "Ni -3.802 5.527 51.719", "Si -5.727 4.179 51.719", "Si -5.727 6.875 51.719", "Ni -1.876 8.249 53.607", "Si -3.801 6.901 53.607", "Si -3.801 9.598 53.607"], "doped": ["Si -1.930 8.170 7.643", "Si -3.856 4.066 7.642", "Si -3.855 5.438 9.551", "Si -1.930 6.798 9.551", "Si -1.925 8.159 11.474", "Si -3.850 4.076 11.473", "Si -3.847 5.436 13.398", "Si -1.922 6.798 13.397", "Si -1.918 8.158 15.323", "Si -3.843 4.075 15.322", "Si -3.839 5.435 17.247", "Si -1.914 6.797 17.247", "Si 1.919 2.726 7.642", "Si -3.855 9.510 7.643", "Si 3.844 5.438 9.551", "Si -5.780 6.798 9.551", "Si 1.924 2.715 11.474", "Si -3.850 9.520 11.474", "Si 3.852 5.436 13.398", "Si -5.771 6.798 13.398", "Si 1.932 2.713 15.323", "Si -3.843 9.519 15.322", "Si 3.860 5.435 17.248", "Si -5.764 6.797 17.248", "Si -1.930 2.726 7.642", "Si -0.006 4.066 7.642", "Si -0.006 5.438 9.551", "Si 1.919 6.797 9.551", "Si -1.926 2.715 11.474", "Si -0.001 4.076 11.474", "Si 0.003 5.436 13.398", "Si 1.928 6.798 13.398", "Si -1.918 2.713 15.323", "Si 0.007 4.075 15.322", "Si 0.011 5.435 17.248", "Si 1.936 6.797 17.248", "H -1.930 7.302 6.426", "H -3.857 4.933 6.425", "H -5.780 7.303 6.426", "H -3.855 10.377 6.426", "H -1.929 1.858 6.426", "H -0.006 4.934 6.426", "Si -1.910 8.157 19.173", "Si -3.835 4.074 19.172", "Si -3.831 5.434 21.096", "Si -1.906 6.796 21.098", "Si -1.902 8.156 23.024", "Si -3.826 4.073 23.020", "Si -3.823 5.433 24.944", "Si -1.898 6.795 24.949", "Si -1.894 8.155 26.875", "Si -3.819 4.072 26.866", "Si -3.814 5.432 28.789", "Si -1.889 6.793 28.801", "Si -1.883 8.155 30.727", "Si -3.810 4.070 30.708", "Si 1.939 2.712 19.174", "Si -3.835 9.518 19.173", "Si 3.868 5.434 21.098", "Si -5.756 6.795 21.098", "Si 1.947 2.711 23.024", "Si -3.827 9.517 23.023", "Si 3.876 5.433 24.948", "Si -5.747 6.794 24.950", "Si 1.956 2.710 26.877", "Si -3.819 9.516 26.872", "Si 3.884 5.432 28.796", "Si -5.739 6.793 28.803", "Si 1.962 2.712 30.729", "Si -3.809 9.512 30.717", "Si -1.910 2.712 19.174", "Si 0.015 4.074 19.173", "Si 0.019 5.434 21.098", "Si 1.944 6.796 21.099", "Si -1.902 2.711 23.025", "Si 0.023 4.073 23.023", "Si 0.027 5.433 24.948", "Si 1.952 6.794 24.950", "Si -1.894 2.710 26.877", "Si 0.031 4.072 26.872", "Si 0.034 5.433 28.796", "Si 1.960 6.793 28.804", "Si -1.885 2.709 30.733", "Si 0.039 4.072 30.718", "Si -3.808 5.451 32.606", "Si -1.881 6.790 32.652", "Si -1.906 8.130 34.587", "Ge -3.802 4.055 34.544", "Si -3.809 5.459 36.495", "Si -1.880 6.872 36.573", "Si -3.816 4.102 38.443", "Ni -1.893 8.166 38.555", "Si -3.820 6.951 38.590", "Ni -3.821 5.486 40.390", "Si -5.747 4.157 40.320", "Si -5.743 6.844 40.414", "Ni -1.900 8.247 42.276", "Si -3.823 6.892 42.247", "Si -3.821 9.581 42.254", "Si 3.897 5.431 32.635", "Si -5.733 6.796 32.656", "Si 1.973 2.709 34.587", "Si -3.806 9.502 34.544", "Si 0.047 -0.003 36.463", "Si -5.735 6.878 36.570", "Si -3.815 9.547 38.431", "Ni 1.954 2.725 38.554", "Si 0.032 1.507 38.583", "Ni 0.029 0.044 40.380", "Si 1.951 4.158 40.319", "Si -1.894 1.399 40.413", "Ni 1.951 2.804 42.275", "Si 0.026 1.449 42.242", "Si 0.027 4.137 42.255", "Si 0.043 5.435 32.638", "Si 1.973 6.784 32.658", "Si -1.847 2.688 34.589", "Si 0.054 4.059 34.546", "Si 0.043 5.447 36.463", "Si -1.874 1.421 36.568", "Si 0.033 4.106 38.432", "Ni -1.892 2.719 38.549", "Si 0.030 6.950 38.583", "Ni 0.028 5.488 40.382", "Si -1.898 4.156 40.316", "Si -1.894 6.843 40.415", "Ni -1.899 2.803 42.274", "Si 0.026 6.892 42.243", "Si -3.822 4.136 42.260", "Ni 0.026 5.535 44.132", "Si -1.899 4.181 44.145", "Si -1.896 6.876 44.162", "Ni -1.894 2.814 46.049", "Si 0.030 6.901 46.031", "Si -3.815 4.163 46.032", "Ni 0.039 5.533 47.912", "Si -1.888 4.180 47.940", "Si -1.884 6.883 47.936", "Ni -1.880 2.805 49.835", "Si 0.043 6.889 49.825", "Si -3.804 4.170 49.822", "Ni 0.048 5.527 51.719", "Si -1.877 4.179 51.719", "Si -1.877 6.875 51.719", "Ni -1.876 2.805 53.607", "Si 0.049 6.901 53.607", "Si -3.801 4.153 53.607", "Ni 0.027 0.091 44.131", "Si 1.951 4.182 44.145", "Si -1.895 1.433 44.160", "Ni 1.956 2.815 46.049", "Si 0.030 1.457 46.030", "Si 0.034 4.163 46.030", "Ni 0.039 0.089 47.911", "Si 1.962 4.180 47.940", "Si -1.884 1.439 47.936", "Ni 1.969 2.805 49.835", "Si 0.043 1.444 49.825", "Si 0.045 4.170 49.821", "Ni 0.048 0.083 51.719", "Si 1.972 4.179 51.719", "Si -1.877 1.431 51.719", "Ni 1.974 2.805 53.607", "Si 0.049 1.457 53.607", "Si 0.049 4.153 53.607", "Ni -3.823 5.535 44.137", "Si -5.749 4.182 44.146", "Si -5.745 6.877 44.161", "Ni -1.894 8.259 46.050", "Si -3.820 6.902 46.032", "Si -3.815 9.608 46.029", "Ni -3.811 5.533 47.913", "Si -5.738 4.180 47.941", "Si -5.733 6.883 47.936", "Ni -1.880 8.249 49.835", "Si -3.806 6.889 49.826", "Si -3.804 9.614 49.821", "Ni -3.802 5.527 51.719", "Si -5.727 4.179 51.719", "Si -5.727 6.875 51.719", "Ni -1.876 8.249 53.607", "Si -3.801 6.901 53.607", "Si -3.801 9.598 53.607"]}, "run_times": ["r²SCAN relaxation in our DFT code, 15 runs (183 atoms): 166 to 285 s each on 16 vCPUs (AMD EPYC).", "search of the dopant's sites with the learned potential PET-MAD (183 atoms): 616 s on 16 vCPUs (AMD EPYC).", "r²SCAN single point in our DFT code, 23 runs (183 atoms): 133 to 710 s each on 16 vCPUs (AMD EPYC, Intel Xeon).", "HSE06 single point in our DFT code, 10 runs (183 atoms): 300 to 501 s each on 32 vCPUs (AMD EPYC).", "r²SCAN relaxation in our DFT code, 5 runs (366 atoms): 145 to 282 s each on 32 vCPUs (AMD EPYC).", "r²SCAN single point in our DFT code, 4 runs (366 atoms): 187 to 472 s each on 32 vCPUs (AMD EPYC).", "r²SCAN band edges of a bulk crystal in our DFT code, 2 runs (2 atoms): 5 s each on 16 vCPUs (AMD EPYC).", "HSE06 band edges of a bulk crystal in our DFT code (2 atoms): 7 s on 16 vCPUs (AMD EPYC)."]}